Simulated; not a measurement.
{"formula": "Ga4Cr2O9", "space_group": "P-3c1", "property": "band gap", "method": {"name": "HSE06, without phonons or spin–orbit coupling", "program": "dft", "known_error": "In our tests on 44 magnetic insulators of 3d metals, HSE06 missed the measured gap, mostly an edge of absorption, by 0.7 eV on average, and was usually too wide."}, "notes": ["Whether the gap is direct is judged in the zone of the magnetic cell, which is twice as large as the crystal's primitive cell and folds its bands.", "Excitations within a partly filled d shell can absorb light far below this gap.", "The remaining notes are on the crystal's structure and ground state.", "r²SCAN+U can choose the wrong magnetic order, or give one to a crystal that really has none."], "values": {"band_gap_eV": 4.91, "gap_type": "indirect", "least_direct_gap_eV": 5.05, "sizes_of_the_largest_moments_within_atomic_spheres_μB": {"Cr": 2.44}}, "structure": {"cell": {"a": 4.99, "c": 13.472}, "sites": [["Ga", "4d", "1/3", "2/3", 0.0229], ["Ga", "4d", "1/3", "2/3", 0.3151], ["Cr", "4c", 0, 0, 0.1506], ["O", "6f", 0.3066, 0, 0.25], ["O", "12g", 0.03, 0.3633, 0.9168]], "relaxed_in": "r²SCAN+U (U = 1 eV on Cr)", "starting_structure": "a calculated one from the Alexandria database"}, "ground_state": {"method": "r²SCAN+U", "program": "dft", "energy_above_hull_meV_per_atom": 23, "band_gap_eV": 3.54, "magnetic_order": "antiferromagnetic"}, "run_times": {"this_property": ["HSE06 single point with band energies (60 atoms, 12 k-points, bands at 11 k-points, spin-polarised): 3.5 min on 32 vCPUs (AMD EPYC)."]}}